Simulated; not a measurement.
{"formula": "Sc6Ga2Al", "space_group": "Immm", "property": "Bader charges", "method": {"name": "r²SCAN, with Bader's analysis of the density", "program": "our DFT code", "known_error": "In our tests on over 100 crystals, our DFT code's and VASP's mean charges of an element differed by 0.01 e in the median, and by about 0.3 e at most, in perchlorates, where our DFT code's match a calculation with all the electrons."}, "notes": ["Sites are numbered by element in the order of the structure's list, and are given only where an element's atoms differ by 0.05 e or more.", "A Bader charge is not an oxidation state: in a salt it's usually smaller, and in an alloy it also counts how the atoms share the space.", "Our own script averages the atoms' charges, and gives any maximum of the density on a bond between two like atoms of a non-metal or metalloid to those atoms.", "Electrons between the atoms, as in an electride, count as an atom's unless the density has a maximum there."], "values": {"mean_charges_e": {"Sc": 1.13, "Ga": -2.18, "Al": -2.43}, "charges_of_unlike_sites_e": {"Sc1": 1.18, "Sc2": 0.9, "Sc3": 1.32, "Al1": -2.12, "Al2": -2.74}, "mean_basin_volumes_Å3": {"Sc": 16.0, "Ga": 29.7, "Al": 39.3}}, "structure": {"cell": {"a": 8.822, "b": 8.966, "c": 9.856}, "sites": [["Sc", "8l", 0, 0.2049, 0.1799], ["Sc", "8m", 0.3026, 0, 0.2435], ["Sc", "8n", 0.3175, 0.2755, 0], ["Ga", "4e", 0.1554, 0, 0], ["Ga", "4i", 0, 0, 0.3757], ["Al", "2b", 0, 0.5, 0.5], ["Al", "2d", 0.5, 0, 0.5]], "relaxed_in": "r²SCAN", "starting_structure": "a calculated one from the Alexandria database"}, "ground_state": {"method": "r²SCAN", "program": "our DFT code", "energy_above_hull_meV_per_atom": 23, "magnetic_order": "none"}, "run_times": {"this_property": ["Our DFT code, r²SCAN single point with Bader charges (18 atoms, 256 k-points): 21 s on 16 vCPUs (AMD EPYC)."]}}